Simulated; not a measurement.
{"formula": "Mg2Al2S5", "space_group": "P-3m1", "property": "lattice thermal conductivity", "of": {"temperature_K": 300}, "method": {"name": "the phonons' Boltzmann equation with three-phonon, four-phonon and isotope scattering, and wave-like tunnelling between branches, on forces from r²SCAN+rVV10", "program": "The DFT code, phono3py 4.13 and FourPhonon 1.3, with our own scripts for the force constants", "known_error": "In our test of r²SCAN+rVV10 near 300 K on 14 crystals of layers or chains, and none of molecules, it was typically a factor of 1.4 from the measured value, and mostly too high."}, "notes": ["The conductivity is a mean over directions, for the perfect lattice as it is at 0 K, whether or not that survives to this temperature.", "The force constants were fitted to the forces in 100 randomly displaced supercells, with Born charges found by perturbation theory with r²SCAN.", "Across weak bonds the value is the least sure: in three layered crystals, other random supercells moved it by 11 to 24%, and the ratio of the best direction to the worst by up to 37%.", "The strongest bonds set the cubic forces' share, which says little of a loosely held atom.", "The carriers' medians are weighted by the heat that each mode carries, and that of the free path needn't be the product of the other two. These medians follow whichever modes still carry the heat, so more scattering can raise them.", "The carriers' speed along a direction is only its part that way, and the figures that name no direction are of the mean.", "Branches are counted from the lowest at each wavevector.", "The phonons' mesh has 867 wavevectors, and a listed mode's share of the heat is that of all its equivalent wavevectors together. The modes nearest Γ also stand for the longer waves that the mesh misses, so their shares, and those of the lowest frequencies, depend on the mesh.", "Tunnelling between branches is in the conductivity, and is left out of the shares of the heat and of the medians.", "The grains' walls are taken to scatter every phonon. The values by axis within one grain include tunnelling.", "The crystal is taken as perfectly ordered, and any mixing of its elements on one kind of site, as in a solid solution, would usually lower the conductivity, and greatly if their masses differ widely.", "An element's sites are numbered in the order in which the structure lists them.", "Wavevectors q are in the reciprocal axes of the conventional cell.", "The remaining notes are on the crystal's structure and ground state.", "The gap in r²SCAN+rVV10 is typically 20 to 30% too narrow, by our tests."], "values": {"conductivity_W_per_m_K": 11, "conductivity_by_axis_W_per_m_K": {"a": 15, "b": 15, "c": 1.5}, "isotopically_pure_conductivity_W_per_m_K": 11, "conductivity_in_100_nm_grains_W_per_m_K": 7.1, "conductivity_by_axis_within_one_100_nm_grain_W_per_m_K": {"a": 10, "b": 10, "c": 0.72}, "frequency_below_which_heat_is_carried_in_100_nm_grains_cm-1": {"50%": 119, "90%": 207}, "percent_of_heat_by_the_lowest_three_branches_in_100_nm_grains": 37, "lattice_thermal_diffusivity_mm2_per_s": 6.0, "isochoric_heat_capacity_MJ_per_m3_K": 1.8, "heat_carriers": {"median_free_path_nm": 30, "median_speed_km_per_s": 3.3, "median_lifetime_ps": 9.1, "percent_of_heat_capacity_that_carries_half_the_heat": 2.9}, "heat_carriers_along_the_best_direction": {"median_speed_km_per_s": 2.8, "median_lifetime_ps": 8.5, "percent_of_heat_capacity_that_carries_half_the_heat": 1.9}, "heat_carriers_along_the_worst_direction": {"median_speed_km_per_s": 1.7, "median_lifetime_ps": 53, "percent_of_heat_capacity_that_carries_half_the_heat": 0.09}, "frequency_below_which_heat_is_carried_cm-1": {"50%": 94, "90%": 187}, "percent_of_heat_by_frequency_cm-1": {"0 to 25": 6, "25 to 50": 25, "50 to 75": 10, "75 to 100": 12, "100 to 125": 13, "125 to 150": 11, "150 to 175": 10, "175 to 200": 6, "200 to 225": 2, "over 225": 5}, "percent_of_heat_by_branch": {"1": 14, "2": 17, "3": 18, "4": 7, "5": 7, "6": 7, "7 to 27": 30}, "modes_that_carry_the_most_heat": [{"branch": 3, "at": "q = (1/17, 0, 0)", "equivalent_wavevectors": 6, "frequency_cm-1": 44, "speed_km_per_s": 6.9, "lifetime_ps": 52, "percent_of_heat": 6.1}, {"branch": 3, "at": "q = (1/17, 0, 1/3)", "equivalent_wavevectors": 6, "frequency_cm-1": 47, "speed_km_per_s": 5.8, "lifetime_ps": 36, "percent_of_heat": 3.2}, {"branch": 3, "at": "q = (0, 1/17, 1/3)", "equivalent_wavevectors": 6, "frequency_cm-1": 46, "speed_km_per_s": 5.8, "lifetime_ps": 34, "percent_of_heat": 3.1}, {"branch": 2, "at": "q = (1/17, 0, 0)", "equivalent_wavevectors": 6, "frequency_cm-1": 25, "speed_km_per_s": 4.0, "lifetime_ps": 73, "percent_of_heat": 2.8}, {"branch": 1, "at": "q = (1/17, 0, 0)", "equivalent_wavevectors": 6, "frequency_cm-1": 16, "speed_km_per_s": 3.2, "lifetime_ps": 87, "percent_of_heat": 2.4}, {"branch": 2, "at": "q = (1/17, 1/17, 1/3)", "equivalent_wavevectors": 12, "frequency_cm-1": 47, "speed_km_per_s": 3.9, "lifetime_ps": 25, "percent_of_heat": 1.6}, {"branch": 2, "at": "q = (0, 1/17, 1/3)", "equivalent_wavevectors": 6, "frequency_cm-1": 31, "speed_km_per_s": 3.2, "lifetime_ps": 53, "percent_of_heat": 1.6}, {"branch": 4, "at": "q = (1/17, 1/17, 1/3)", "equivalent_wavevectors": 12, "frequency_cm-1": 73, "speed_km_per_s": 4.0, "lifetime_ps": 24, "percent_of_heat": 1.5}], "heat_capacity_weighted_anharmonic_linewidth_percent_of_frequency": 1.3, "cubic_forces_at_classical_thermal_displacements_percent_of_harmonic": 18, "four_phonon_percent_of_heat_carrying_phonons_scattering": 6, "tunnelling_percent_of_conductivity": 2}, "structure": {"cell": {"a": 3.683, "c": 15.205}, "sites": [["Mg", "2d", "1/3", "2/3", 0.0992], ["Al", "2d", "1/3", "2/3", 0.6692], ["S", "1a", 0, 0, 0], ["S", "2d", "1/3", "2/3", 0.3934], ["S", "2d", "1/3", "2/3", 0.811]], "relaxed_in": "r²SCAN+rVV10", "starting_structure": "a calculated one, made by putting other elements into a structure from the Materials Project or the Crystallography Open Database and relaxing it with the learned potential PET-OMat"}, "ground_state": {"method": "r²SCAN+rVV10", "program": "dft", "energy_above_hull_meV_per_atom": 29, "magnetic_order": "none"}, "notes_on_the_results": {"notes": ["The conductivity would be 7% higher without four-phonon scattering, and 5% lower in the relaxation-time approximation.", "Our own correction for the longest sound waves, which phono3py's mesh samples poorly, gives 9% of the conductivity.", "By the fitted force constants, the lowest optical mode at Γ is 54 cm⁻¹, moving the atoms mostly perpendicular to c, with 56% of its kinetic energy on S (49% on S2) and 42% on Al; and the lowest mode of the waves that double the cell, at A, is 20 cm⁻¹, moving the atoms mostly perpendicular to c, with 62% of its kinetic energy on S (28% on S3 and 19% on S2), 22% on Mg and 17% on Al. Under 40 cm⁻¹ the fit can be off by tens of cm⁻¹, and can hide a weak instability. A mode can be low because its atoms are heavy, so these shares needn't show which atom is held most loosely.", "A separate calculation of its harmonic spectrum, by frozen waves, found no imaginary mode at its own wavevectors."]}, "run_times": {"this_property": ["Drawing of randomly displaced supercells: 1 s on 4 vCPUs (AMD EPYC).", "r²SCAN+rVV10 single point, 92 runs: from 4 s (27 atoms, 18 k-points) to 16 s (45 atoms, 24 k-points) on 16 vCPUs (AMD EPYC), summing to 12 min.", "r²SCAN+rVV10 single point, 12 runs (27 atoms): from 9 s to 11 s (both of those: 9 k-points) on 4 vCPUs (AMD EPYC), summing to 2.1 min.", "r²SCAN DFPT permittivity and Born charges with their ground state (9 atoms, 144 k-points, further k-points of its own for the field's response): 79 s on 4 vCPUs (AMD EPYC 7R43).", "phono3py and FourPhonon, phonon Boltzmann transport with three-phonon scattering and randomly sampled four-phonon processes, after a fit of force constants to given forces (9 atoms, 867 three-phonon q-points): 2.6 min on 16 vCPUs (Intel Xeon).", "Together these used 4.0 vCPU-hours."]}}